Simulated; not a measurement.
{"formula": "Sc2MgSn3", "space_group": "C2/c", "property": "optical response and colour of a metal", "method": {"name": "r²SCAN", "program": "dft", "known_error": "In our tests on 21 metals, its reflectance near 633 nm missed the measured one by 4 percentage points in the median, but by 19 to 28 in copper, TiN and AuAl₂, and in an earlier test by 38 in VN."}, "notes": ["The spectrum is that of independent particles, without local fields or spin–orbit coupling. The free electrons' damping isn't calculated, but taken as 0.1 eV. The transitions between bands are smeared by 0.1 eV, and their lifetimes, which would smooth peaks and dips, are left out.", "A reflectance is a flat surface's at normal incidence, and the colour is that of its mirror reflection in daylight. They and ε are means over polarisations. The film is free-standing and has that mean ε, and the sunlight is AM1.5G. The sphere is far smaller than the wavelength, and a value for a range is a mean over photon energy.", "The lowest plasmon is taken as the first energy at which ε₁ rises through zero with an ε₂ under 2, or under 5 if that zero is sharp. The strongest peak of energy loss can lie far higher. Over 8 eV ε₁ often grazes zero, so the plasmon can be many eV wide, and another zero could have counted. Its energy hasn't been tested against measurement."], "values": {"unscreened_plasma_energy_of_free_electrons_eV": 2.89, "least_unscreened_plasma_energy_over_polarisations_eV": 2.55, "polarisation_of_plasmon_and_onset": "in the direction in which the crystal conducts best", "lowest_plasmon_eV": 14.16, "interband_onset_eV": null, "reflectance_percent": {"450 nm": 61, "550 nm": 60, "633 nm": 59, "650 nm": 59}, "permittivity_at_633_nm": {"ε1": 0.68, "ε2": 30}, "interband_ε2": {"0.5 eV": 52, "0.75 eV": 48, "1 eV": 42, "1.25 eV": 39, "1.5 eV": 35, "2 eV": 30, "3 eV": 16, "5 eV": 8.4}, "colour_CIELAB": {"L*": 82, "a*": 0, "b*": -1, "C*": 1}, "sunlight_absorbed_by_an_opaque_piece_percent": 39, "daylight_through_a_10_nm_film_percent": 15, "width_of_hyperbolic_range_eV": 0.0, "absorption_of_a_small_sphere_in_water_um2_per_um3": {"400 to 700 nm": 11, "700 to 1350 nm": 3.9}, "mean_interband_ε2_from_800_to_2500_nm": 42}, "structure": {"cell": {"a": 15.706, "b": 5.976, "c": 5.946, "beta": 99.75}, "sites": [["Sc", "8f", 0.1642, 0.1336, 0.0818], ["Mg", "4e", 0, 0.4163, 0.25], ["Sn", "4e", 0, 0.9158, 0.25], ["Sn", "8f", 0.1707, 0.3674, 0.578]], "relaxed_in": "r²SCAN", "starting_structure": "a calculated one from the Alexandria database"}, "ground_state": {"method": "r²SCAN", "program": "dft", "energy_above_hull_meV_per_atom": 58, "magnetic_order": "none"}, "notes_on_the_results": {"notes": ["The free electrons' plasma energy is 2.89 eV (3.3 at 36° from c, 2.7 along b and 2.5 at 26° from a). The plasmon is given for light polarised in the direction in which the crystal conducts best. That polarisation's ε₁ first rises through zero at 0.68 eV, but with an ε₂ of 47 that is too damped to count as a plasmon. The lowest zero that is sharp, or has little loss, is the plasmon at 14.16 eV.", "For light polarised in the direction in which the crystal conducts best, the ε₂ of the transitions between bands is already over 1 at 0.3 eV, the lowest energy that is looked at, so no onset is given. A clear window, in which it stays under 1 just above the plasmon, is looked for only where the plasmon lies under 5 eV.", "At 633 nm, by axis, ε is −3.2 + 40i at 7° from c, −0.07 + 23i along b and 5.3 + 28i nearly perpendicular to the bc plane. Depending on the polarisation, the reflectance runs from 55 to 66%, a contrast of 10 points by the unrounded values.", "The absorption of a small sphere of it in water has no strong, clear peak between 0.5 and 5 eV, but rises to 63 μm² per μm³ by 5 eV. The sphere's plasmon needs ε₁ near −3.5 and a small ε₂.", "From 1.39 eV to 2.42 eV, ε₁ is negative for one polarisation and positive for another, and that is the widest of several such stretches. But to count as hyperbolic it has to be larger in size than ε₂ in both, and no such range is 0.05 eV wide. Within that stretch it comes nearest at 2.04 eV, where ε is −5.3 + 40i at 13° from c and 3.7 + 27i at 22° from a."]}, "run_times": {"this_property": ["r²SCAN single point with independent-particle optics (12 atoms, 240 k-points, 120-point k-mesh for the optics, 173 bands, k·p interpolation between the k-points): 60 s on 16 vCPUs (AMD EPYC)."]}}